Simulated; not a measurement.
{"material": "amorphous Tm₀.₅Zn₀.₅O₀.₉₁N₀.₂₃ on 4H-SiC", "family": "amorphous insulators on GaN and silicon carbide", "design": {"channel": "4H-SiC", "host": "Tm", "guest": "Zn", "share": 0.5, "nitrogen": 0.2}, "what": "one periodic stack of amorphous Tm₀.₅Zn₀.₅O₀.₉₁N₀.₂₃ and 4H-SiC(0001), with two interfaces", "formula": "Tm26Zn26C120H24N14O56Si120", "method": "Quenched from the melt with the learned potential PET-MAD, and partly relaxed in r²SCAN (our DFT code) with the channel's inner planes held. The barriers use this stack's line-up, HSE06 edges for the channel, and dielectric-dependent PBE0 edges for the vibrating glass. The channel is two mirrored halves, whose backs are capped with hydrogen and face each other across a gap.", "check_against_measurements": {"summary": "Barriers for holes were compared with 18 photoemission values from three groups, mostly of simple oxides on GaN. A change of insulator within one group's values was 0.63 eV off, against 1.03 eV for predicting no change, but among the metal oxides alone it was hardly better than predicting no change. Barriers for electrons failed the same check (1.6 eV off, no better than no change), and oxynitrides, the interface's own dipole and the other properties are unchecked.", "properties": {"barrier for holes": {"bar": "missed, with an error in a change of 0.63 eV, where 0.5 was allowed and predicting no change gives 1.03", "least_change_taken_as_resolved": "0.65 eV"}}, "failed": {"barrier for electrons": "an error in a change of 1.63 eV, against a bar of 0.50 and 1.60 for predicting no change"}}, "known_limit": "Against 12 measured cases on GaN and SiC, ten of this method's conduction edges were within about 0.8 eV, as often high as low. MgO's was about 3 eV too low, and that of an oxide of Al and Ti 1.5 eV too high. So a change in the barrier for electrons between insulators was no better than predicting none. Where our DFT code holds a lanthanide's 4f shell in the core, it uses pslibrary's PAW files with an added f projector. That projector was set by agreement with VASP, so a repeat in VASP isn't wholly independent.", "caveats": ["The learned potential treated Tm as Lu. DFT has Tm with its 4f shell in the core, so the edges leave out any 4f levels.", "By our own rule, a cell is partly crystallised if its cations' strongest Bragg peak is over half a perfect crystal's. Glassy ones have 0.15 to 0.4 of it, and some lie between.", "The hybrid's gaps of these glasses can miss those of real films by about 2 eV either way. Silica's is 9.9 eV against a measured 8.9 (Afanas'ev and Stesmans, 2000), and MgO's barriers on GaN are 2.3 eV for holes and 0.1 for electrons, against a measured 1.2 and 2.8 (Supardan and colleagues, 2019)."], "quench_ps": 14.4, "partly_crystallised": false, "strongest_bragg_peak_of_the_cations": 0.241, "barriers_ev": {"electrons": -0.621, "holes": 0.805}, "r2scan_gap_at_one_k_point_ev": 0.082, "largest_force_left_ev_angstrom": 0.101, "structure_from_learned_potential": {"lattice_angstrom": [[9.228, 5.328, 0.0], [-9.228, 5.328, 0.0], [0.0, 0.0, 46.482]], "sites_fractional": [["Si", 0.9983, 0.504, 0.5919], ["Si", 0.1718, 0.8397, 0.5899], ["Si", 0.9999, 0.0031, 0.5897], ["Si", 0.166, 0.3397, 0.5894], ["Si", 0.3314, 0.6698, 0.588], ["Si", 0.3349, 0.1748, 0.5894], ["Si", 0.499, 0.5062, 0.5894], ["Si", 0.6661, 0.8362, 0.5904], ["Si", 0.4985, 0.0049, 0.5899], ["Si", 0.666, 0.3383, 0.5893], ["Si", 0.835, 0.6697, 0.5887], ["Si", 0.8304, 0.1696, 0.591], ["C", 0.1645, 0.6699, 0.5761], ["C", 0.3344, 0.0052, 0.5758], ["C", 0.1648, 0.1706, 0.576], ["C", 0.333, 0.5035, 0.5753], ["C", 0.5009, 0.8381, 0.5762], ["C", 0.5015, 0.3406, 0.5756], ["C", 0.6676, 0.6711, 0.5762], ["C", 0.8324, 0.0023, 0.5767], ["C", 0.6648, 0.1699, 0.5762], ["C", 0.8336, 0.5028, 0.576], ["C", 0.0026, 0.8373, 0.5762], ["C", 0.9979, 0.3369, 0.5767], ["Si", 0.1656, 0.6668, 0.5356], ["Si", 0.3335, 0.0007, 0.5355], ["Si", 0.166, 0.1672, 0.5356], ["Si", 0.3331, 0.5001, 0.5351], ["Si", 0.5005, 0.8346, 0.5356], ["Si", 0.5004, 0.3347, 0.5354], ["Si", 0.6667, 0.6674, 0.5355], ["Si", 0.8331, 0.0005, 0.5359], ["Si", 0.6663, 0.1671, 0.5357], ["Si", 0.8336, 0.5002, 0.5356], ["Si", 0.0008, 0.8341, 0.5356], ["Si", 0.9994, 0.334, 0.536], ["C", 0.1667, 0.5, 0.522], ["C", 0.3333, 0.8333, 0.522], ["C", 0.1667, 1.0, 0.522], ["C", 0.3333, 0.3333, 0.522], ["C", 0.5, 0.6667, 0.522], ["C", 0.5, 0.1667, 0.522], ["C", 0.6667, 0.5, 0.522], ["C", 0.8333, 0.8333, 0.522], ["C", 0.6667, 1.0, 0.522], ["C", 0.8333, 0.3333, 0.522], ["C", 0.0, 0.6667, 0.522], ["C", 0.0, 0.1667, 0.522], ["Si", 0.1667, 0.5, 0.4812], ["Si", 0.3333, 0.8333, 0.4812], ["Si", 0.1667, 1.0, 0.4812], ["Si", 0.3333, 0.3333, 0.4812], ["Si", 0.5, 0.6667, 0.4812], ["Si", 0.5, 0.1667, 0.4812], ["Si", 0.6667, 0.5, 0.4812], ["Si", 0.8333, 0.8333, 0.4812], ["Si", 0.6667, 1.0, 0.4812], ["Si", 0.8333, 0.3333, 0.4812], ["Si", 0.0, 0.6667, 0.4812], ["Si", 0.0, 0.1667, 0.4812], ["C", 0.1667, 0.6667, 0.4677], ["C", 0.3333, 0.0, 0.4677], ["C", 0.1667, 0.1667, 0.4677], ["C", 0.3333, 0.5, 0.4677], ["C", 0.5, 0.8333, 0.4677], ["C", 0.5, 0.3333, 0.4677], ["C", 0.6667, 0.6667, 0.4677], ["C", 0.8333, 0.0, 0.4677], ["C", 0.6667, 0.1667, 0.4677], ["C", 0.8333, 0.5, 0.4677], ["C", 0.0, 0.8333, 0.4677], ["C", 0.0, 0.3333, 0.4677], ["Si", 0.1667, 0.6667, 0.4271], ["Si", 0.3333, 0.0, 0.4271], ["Si", 0.1667, 0.1667, 0.4271], ["Si", 0.3333, 0.5, 0.4271], ["Si", 0.5, 0.8333, 0.4271], ["Si", 0.5, 0.3333, 0.4271], ["Si", 0.6667, 0.6667, 0.4271], ["Si", 0.8333, 0.0, 0.4271], ["Si", 0.6667, 0.1667, 0.4271], ["Si", 0.8333, 0.5, 0.4271], ["Si", 0.0, 0.8333, 0.4271], ["Si", 0.0, 0.3333, 0.4271], ["C", 1.0, 0.5, 0.4136], ["C", 0.1667, 0.8333, 0.4136], ["C", 0.0, 0.0, 0.4136], ["C", 0.1667, 0.3333, 0.4136], ["C", 0.3333, 0.6667, 0.4136], ["C", 0.3333, 0.1667, 0.4136], ["C", 0.5, 0.5, 0.4136], ["C", 0.6667, 0.8333, 0.4136], ["C", 0.5, 1.0, 0.4136], ["C", 0.6667, 0.3333, 0.4136], ["C", 0.8333, 0.6667, 0.4136], ["C", 0.8333, 0.1667, 0.4136], ["Si", 1.0, 0.5, 0.3729], ["Si", 0.1667, 0.8333, 0.3729], ["Si", 0.0, 0.0, 0.3729], ["Si", 0.1667, 0.3333, 0.3729], ["Si", 0.3333, 0.6667, 0.3729], ["Si", 0.3333, 0.1667, 0.3729], ["Si", 0.5, 0.5, 0.3729], ["Si", 0.6667, 0.8333, 0.3729], ["Si", 0.5, 1.0, 0.3729], ["Si", 0.6667, 0.3333, 0.3729], ["Si", 0.8333, 0.6667, 0.3729], ["Si", 0.8333, 0.1667, 0.3729], ["C", 0.1667, 0.6667, 0.3593], ["C", 0.3333, 0.0, 0.3593], ["C", 0.1667, 0.1667, 0.3593], ["C", 0.3333, 0.5, 0.3593], ["C", 0.5, 0.8333, 0.3593], ["C", 0.5, 0.3333, 0.3593], ["C", 0.6667, 0.6667, 0.3593], ["C", 0.8333, 0.0, 0.3593], ["C", 0.6667, 0.1667, 0.3593], ["C", 0.8333, 0.5, 0.3593], ["C", 0.0, 0.8333, 0.3593], ["C", 0.0, 0.3333, 0.3593], ["H", 0.1667, 0.6667, 0.3363], ["H", 0.3333, 0.0, 0.3363], ["H", 0.1667, 0.1667, 0.3363], ["H", 0.3333, 0.5, 0.3363], ["H", 0.5, 0.8333, 0.3363], ["H", 0.5, 0.3333, 0.3363], ["H", 0.6667, 0.6667, 0.3363], ["H", 0.8333, 0.0, 0.3363], ["H", 0.6667, 0.1667, 0.3363], ["H", 0.8333, 0.5, 0.3363], ["H", 0.0, 0.8333, 0.3363], ["H", 0.0, 0.3333, 0.3363], ["Si", 0.9989, 0.4988, 0.0006], ["Si", 0.1669, 0.8344, 0.0005], ["Si", 0.9988, 0.0056, 0.999], ["Si", 0.1665, 0.3375, 0.999], ["Si", 0.3338, 0.6701, 0.9997], ["Si", 0.3309, 0.1655, 0.001], ["Si", 0.4966, 0.497, 0.9976], ["Si", 0.6655, 0.8331, 0.9996], ["Si", 0.5027, 0.0052, 0.9988], ["Si", 0.6676, 0.3369, 0.9991], ["Si", 0.8345, 0.6676, 0.9983], ["Si", 0.8327, 0.1683, 0.0007], ["C", 0.1661, 0.6672, 0.0138], ["C", 0.3341, 0.0, 0.014], ["C", 0.1659, 0.1698, 0.0138], ["C", 0.3334, 0.5029, 0.0134], ["C", 0.5004, 0.8367, 0.0133], ["C", 0.4985, 0.3331, 0.0136], ["C", 0.6664, 0.6657, 0.0125], ["C", 0.8312, 0.0001, 0.014], ["C", 0.6666, 0.1694, 0.0139], ["C", 0.8344, 0.5031, 0.0138], ["C", 0.9993, 0.836, 0.0131], ["C", 1.0, 0.334, 0.0142], ["Si", 0.1666, 0.6666, 0.054], ["Si", 0.3339, 0.0001, 0.0541], ["Si", 0.1664, 0.1674, 0.0539], ["Si", 0.3335, 0.5003, 0.0535], ["Si", 0.5002, 0.8341, 0.0537], ["Si", 0.4999, 0.3336, 0.0537], ["Si", 0.6666, 0.6661, 0.0532], ["Si", 0.833, 0.9997, 0.054], ["Si", 0.6663, 0.167, 0.0539], ["Si", 0.8333, 0.5006, 0.0538], ["Si", 0.9994, 0.8337, 0.0536], ["Si", 0.0002, 0.3334, 0.0541], ["C", 0.1667, 0.5, 0.0676], ["C", 0.3333, 0.8333, 0.0676], ["C", 0.1667, 1.0, 0.0676], ["C", 0.3333, 0.3333, 0.0676], ["C", 0.5, 0.6667, 0.0676], ["C", 0.5, 0.1667, 0.0676], ["C", 0.6667, 0.5, 0.0676], ["C", 0.8333, 0.8333, 0.0676], ["C", 0.6667, 1.0, 0.0676], ["C", 0.8333, 0.3333, 0.0676], ["C", 0.0, 0.6667, 0.0676], ["C", 0.0, 0.1667, 0.0676], ["Si", 0.1667, 0.5, 0.1083], ["Si", 0.3333, 0.8333, 0.1083], ["Si", 0.1667, 1.0, 0.1083], ["Si", 0.3333, 0.3333, 0.1083], ["Si", 0.5, 0.6667, 0.1083], ["Si", 0.5, 0.1667, 0.1083], ["Si", 0.6667, 0.5, 0.1083], ["Si", 0.8333, 0.8333, 0.1083], ["Si", 0.6667, 1.0, 0.1083], ["Si", 0.8333, 0.3333, 0.1083], ["Si", 0.0, 0.6667, 0.1083], ["Si", 0.0, 0.1667, 0.1083], ["C", 0.1667, 0.6667, 0.1219], ["C", 0.3333, 0.0, 0.1219], ["C", 0.1667, 0.1667, 0.1219], ["C", 0.3333, 0.5, 0.1219], ["C", 0.5, 0.8333, 0.1219], ["C", 0.5, 0.3333, 0.1219], ["C", 0.6667, 0.6667, 0.1219], ["C", 0.8333, 0.0, 0.1219], ["C", 0.6667, 0.1667, 0.1219], ["C", 0.8333, 0.5, 0.1219], ["C", 0.0, 0.8333, 0.1219], ["C", 0.0, 0.3333, 0.1219], ["Si", 0.1667, 0.6667, 0.1625], ["Si", 0.3333, 0.0, 0.1625], ["Si", 0.1667, 0.1667, 0.1625], ["Si", 0.3333, 0.5, 0.1625], ["Si", 0.5, 0.8333, 0.1625], ["Si", 0.5, 0.3333, 0.1625], ["Si", 0.6667, 0.6667, 0.1625], ["Si", 0.8333, 0.0, 0.1625], ["Si", 0.6667, 0.1667, 0.1625], ["Si", 0.8333, 0.5, 0.1625], ["Si", 0.0, 0.8333, 0.1625], ["Si", 0.0, 0.3333, 0.1625], ["C", 1.0, 0.5, 0.1759], ["C", 0.1667, 0.8333, 0.1759], ["C", 0.0, 0.0, 0.1759], ["C", 0.1667, 0.3333, 0.1759], ["C", 0.3333, 0.6667, 0.1759], ["C", 0.3333, 0.1667, 0.1759], ["C", 0.5, 0.5, 0.1759], ["C", 0.6667, 0.8333, 0.1759], ["C", 0.5, 1.0, 0.1759], ["C", 0.6667, 0.3333, 0.1759], ["C", 0.8333, 0.6667, 0.1759], ["C", 0.8333, 0.1667, 0.1759], ["Si", 1.0, 0.5, 0.2167], ["Si", 0.1667, 0.8333, 0.2167], ["Si", 0.0, 0.0, 0.2167], ["Si", 0.1667, 0.3333, 0.2167], ["Si", 0.3333, 0.6667, 0.2167], ["Si", 0.3333, 0.1667, 0.2167], ["Si", 0.5, 0.5, 0.2167], ["Si", 0.6667, 0.8333, 0.2167], ["Si", 0.5, 1.0, 0.2167], ["Si", 0.6667, 0.3333, 0.2167], ["Si", 0.8333, 0.6667, 0.2167], ["Si", 0.8333, 0.1667, 0.2167], ["C", 0.1667, 0.6667, 0.2302], ["C", 0.3333, 0.0, 0.2302], ["C", 0.1667, 0.1667, 0.2302], ["C", 0.3333, 0.5, 0.2302], ["C", 0.5, 0.8333, 0.2302], ["C", 0.5, 0.3333, 0.2302], ["C", 0.6667, 0.6667, 0.2302], ["C", 0.8333, 0.0, 0.2302], ["C", 0.6667, 0.1667, 0.2302], ["C", 0.8333, 0.5, 0.2302], ["C", 0.0, 0.8333, 0.2302], ["C", 0.0, 0.3333, 0.2302], ["H", 0.1667, 0.6667, 0.2533], ["H", 0.3333, 0.0, 0.2533], ["H", 0.1667, 0.1667, 0.2533], ["H", 0.3333, 0.5, 0.2533], ["H", 0.5, 0.8333, 0.2533], ["H", 0.5, 0.3333, 0.2533], ["H", 0.6667, 0.6667, 0.2533], ["H", 0.8333, 0.0, 0.2533], ["H", 0.6667, 0.1667, 0.2533], ["H", 0.8333, 0.5, 0.2533], ["H", 0.0, 0.8333, 0.2533], ["H", 0.0, 0.3333, 0.2533], ["O", 0.3278, 0.9748, 0.7355], ["N", 0.9964, 0.0148, 0.9626], ["O", 0.8302, 0.8178, 0.6734], ["O", 0.1844, 0.8475, 0.6255], ["Zn", 0.4245, 0.6703, 0.7125], ["N", 0.4271, 0.7204, 0.8588], ["Zn", 0.8295, 0.4889, 0.6527], ["Tm", 0.8297, 0.0062, 0.6572], ["O", 0.4098, 0.2072, 0.9132], ["O", 0.6159, 0.6973, 0.8982], ["O", 0.125, 0.9703, 0.9153], ["N", 0.8211, 0.1634, 0.6273], ["O", 0.4013, 0.6645, 0.7827], ["O", 0.4423, 0.0583, 0.7918], ["Zn", 0.1999, 0.8712, 0.7054], ["O", 0.6918, 0.1233, 0.8548], ["Tm", 0.543, 0.0204, 0.7127], ["Zn", 0.3926, 0.6998, 0.821], ["N", 0.3053, 0.6159, 0.6788], ["N", 0.672, 0.5044, 0.6779], ["O", 0.7515, 0.0269, 0.9102], ["O", 0.9005, 0.3928, 0.6854], ["O", 0.5435, 0.5996, 0.7307], ["Tm", 0.8736, 0.2211, 0.8845], ["Zn", 0.6937, 0.193, 0.9434], ["O", 0.3683, 0.8981, 0.6805], ["O", 0.7268, 0.0186, 0.7919], ["Zn", 0.7927, 0.9008, 0.8176], ["Tm", 0.7238, 0.3638, 0.712], ["Zn", 0.319, 0.4711, 0.6565], ["O", 0.1289, 0.8432, 0.8585], ["N", 0.8395, 0.5926, 0.743], ["O", 0.1594, 0.0054, 0.6803], ["Tm", 0.0122, 0.8265, 0.6536], ["N", 0.3409, 0.1902, 0.625], ["O", 0.8502, 0.6702, 0.9628], ["Tm", 0.4742, 0.8213, 0.6537], ["O", 0.6745, 0.4025, 0.8009], ["O", 0.3287, 0.6704, 0.6226], ["Tm", 0.315, 0.1359, 0.7625], ["Zn", 0.8348, 0.1925, 0.7678], ["O", 0.8278, 0.1633, 0.9661], ["N", 0.984, 0.3746, 0.7842], ["O", 0.5182, 0.3116, 0.7372], ["O", 0.5053, 0.018, 0.9637], ["O", 0.3496, 0.352, 0.778], ["Zn", 0.0136, 0.4002, 0.8226], ["Tm", 0.2797, 0.9985, 0.8271], ["O", 0.6454, 0.9451, 0.6828], ["O", 0.1624, 0.341, 0.9643], ["O", 0.6594, 0.8299, 0.9647], ["O", 0.4793, 0.8329, 0.7383], ["Zn", 0.0487, 0.7039, 0.825], ["O", 0.8094, 0.8724, 0.7374], ["Tm", 0.1455, 0.1928, 0.7061], ["Zn", 0.505, 0.3613, 0.6485], ["Zn", 0.4636, 0.5665, 0.8716], ["Zn", 0.3702, 0.3074, 0.8543], ["O", 0.2915, 0.5534, 0.9089], ["O", 0.0753, 0.2034, 0.8965], ["Zn", 0.1673, 0.6552, 0.6481], ["Zn", 0.0051, 0.8494, 0.9467], ["Zn", 0.6778, 0.6552, 0.6479], ["O", 0.6636, 0.3415, 0.6247], ["O", 0.7205, 0.1905, 0.7369], ["Tm", 0.5499, 0.1666, 0.8856], ["Zn", 0.9466, 0.5226, 0.7652], ["Zn", 0.8242, 0.9994, 0.9453], ["O", 0.9991, 0.9985, 0.6253], ["O", 0.198, 0.132, 0.8439], ["N", 0.6783, 0.3483, 0.9632], ["N", 0.4866, 0.4889, 0.9616], ["O", 0.1696, 0.8368, 0.9656], ["N", 0.3358, 0.3155, 0.6773], ["O", 0.1535, 0.6291, 0.7484], ["O", 0.0182, 0.1914, 0.6722], ["O", 0.0647, 0.7019, 0.684], ["Tm", 0.2213, 0.453, 0.7682], ["O", 0.3219, 0.154, 0.966], ["Tm", 0.7568, 0.6894, 0.7108], ["Zn", 0.4783, 0.4111, 0.7057], ["O", 0.5738, 0.1905, 0.6803], ["Tm", 0.864, 0.507, 0.9342], ["Tm", 0.0505, 0.9966, 0.874], ["O", 0.1117, 0.0626, 0.7431], ["Tm", 0.3261, 0.9873, 0.9355], ["N", 0.9947, 0.5075, 0.6289], ["Tm", 0.9583, 0.8458, 0.7631], ["Tm", 0.3126, 0.8244, 0.7697], ["Tm", 0.6308, 0.1928, 0.8146], ["Tm", 0.6363, 0.8235, 0.7653], ["Zn", 0.203, 0.397, 0.8811], ["O", 0.4787, 0.1973, 0.845], ["O", 0.6604, 0.8295, 0.6261], ["Zn", 0.1736, 0.1842, 0.6444], ["O", 0.0779, 0.6392, 0.9137], ["O", 0.1667, 0.3861, 0.7262], ["Zn", 0.9821, 0.3311, 0.6476], ["N", 0.7536, 0.7377, 0.7935], ["Zn", 0.5124, 0.3411, 0.9449], ["Zn", 0.1682, 0.5561, 0.9404], ["Zn", 0.673, 0.1798, 0.6463], ["Tm", 0.2387, 0.7303, 0.8807], ["Tm", 0.5807, 0.4782, 0.7694], ["O", 0.1531, 0.9285, 0.7885], ["O", 0.4931, 0.0044, 0.6257], ["Tm", 0.3615, 0.0676, 0.6585], ["O", 0.2486, 0.7689, 0.8158], ["N", 0.7579, 0.3072, 0.907], ["Tm", 0.4971, 0.6583, 0.9372], ["O", 0.8387, 0.6721, 0.6239], ["O", 0.3371, 0.6792, 0.9648], ["O", 0.169, 0.3509, 0.6247], ["O", 0.8453, 0.9493, 0.8556], ["O", 0.4108, 0.9362, 0.8972], ["Tm", 0.1027, 0.5306, 0.7058], ["Zn", 0.8092, 0.6036, 0.8111], ["Tm", 0.6399, 0.8849, 0.8762], ["O", 0.0002, 0.4935, 0.9658], ["O", 0.0524, 0.4167, 0.86], ["O", 0.4993, 0.5213, 0.6249], ["Tm", 0.1757, 0.1882, 0.9367]]}, "structure_after_r2scan": {"lattice_angstrom": [[9.228, 5.328, 0.0], [-9.228, 5.328, 0.0], [0.0, 0.0, 46.482]], "sites_fractional": [["Si", 0.9985, 0.5004, 0.5911], ["Si", 0.1721, 0.8364, 0.5893], ["Si", 0.0001, 0.9989, 0.5895], ["Si", 0.166, 0.3358, 0.5889], ["Si", 0.3311, 0.6652, 0.5878], ["Si", 0.3363, 0.1736, 0.5893], ["Si", 0.5001, 0.5032, 0.5887], ["Si", 0.6672, 0.8322, 0.5898], ["Si", 0.5, 0.9998, 0.5892], ["Si", 0.6663, 0.3344, 0.5887], ["Si", 0.8352, 0.6659, 0.5884], ["Si", 0.8313, 0.1662, 0.5906], ["C", 0.1656, 0.6672, 0.5759], ["C", 0.3355, 0.0031, 0.576], ["C", 0.1656, 0.1674, 0.5762], ["C", 0.3333, 0.5001, 0.5753], ["C", 0.5007, 0.8333, 0.5762], ["C", 0.502, 0.3378, 0.5755], ["C", 0.6682, 0.6679, 0.5759], ["C", 0.8333, 0.9994, 0.5766], ["C", 0.6655, 0.1666, 0.576], ["C", 0.8336, 0.4995, 0.5758], ["C", 0.0029, 0.834, 0.5762], ["C", 0.9987, 0.334, 0.5764], ["Si", 0.1657, 0.6664, 0.5354], ["Si", 0.3337, 0.0007, 0.5354], ["Si", 0.1661, 0.1666, 0.5355], ["Si", 0.3332, 0.4996, 0.535], ["Si", 0.5005, 0.8336, 0.5354], ["Si", 0.5004, 0.3342, 0.5352], ["Si", 0.6669, 0.6668, 0.5353], ["Si", 0.8333, 1.0, 0.5357], ["Si", 0.6664, 0.1665, 0.5355], ["Si", 0.8336, 0.4996, 0.5354], ["Si", 0.0008, 0.8335, 0.5354], ["Si", 0.9994, 0.3334, 0.5358], ["C", 0.1667, 0.5, 0.522], ["C", 0.3333, 0.8333, 0.522], ["C", 0.1667, 1.0, 0.522], ["C", 0.3333, 0.3333, 0.522], ["C", 0.5, 0.6667, 0.522], ["C", 0.5, 0.1667, 0.522], ["C", 0.6667, 0.5, 0.522], ["C", 0.8333, 0.8333, 0.522], ["C", 0.6667, 1.0, 0.522], ["C", 0.8333, 0.3333, 0.522], ["C", 0.0, 0.6667, 0.522], ["C", 0.0, 0.1667, 0.522], ["Si", 0.1667, 0.5, 0.4812], ["Si", 0.3333, 0.8333, 0.4812], ["Si", 0.1667, 1.0, 0.4812], ["Si", 0.3333, 0.3333, 0.4812], ["Si", 0.5, 0.6667, 0.4812], ["Si", 0.5, 0.1667, 0.4812], ["Si", 0.6667, 0.5, 0.4812], ["Si", 0.8333, 0.8333, 0.4812], ["Si", 0.6667, 1.0, 0.4812], ["Si", 0.8333, 0.3333, 0.4812], ["Si", 0.0, 0.6667, 0.4812], ["Si", 0.0, 0.1667, 0.4812], ["C", 0.1667, 0.6667, 0.4677], ["C", 0.3333, 0.0, 0.4677], ["C", 0.1667, 0.1667, 0.4677], ["C", 0.3333, 0.5, 0.4677], ["C", 0.5, 0.8333, 0.4677], ["C", 0.5, 0.3333, 0.4677], ["C", 0.6667, 0.6667, 0.4677], ["C", 0.8333, 0.0, 0.4677], ["C", 0.6667, 0.1667, 0.4677], ["C", 0.8333, 0.5, 0.4677], ["C", 0.0, 0.8333, 0.4677], ["C", 0.0, 0.3333, 0.4677], ["Si", 0.1667, 0.6667, 0.4271], ["Si", 0.3333, 0.0, 0.4271], ["Si", 0.1667, 0.1667, 0.4271], ["Si", 0.3333, 0.5, 0.4271], ["Si", 0.5, 0.8333, 0.4271], ["Si", 0.5, 0.3333, 0.4271], ["Si", 0.6667, 0.6667, 0.4271], ["Si", 0.8333, 0.0, 0.4271], ["Si", 0.6667, 0.1667, 0.4271], ["Si", 0.8333, 0.5, 0.4271], ["Si", 0.0, 0.8333, 0.4271], ["Si", 0.0, 0.3333, 0.4271], ["C", 1.0, 0.5, 0.4136], ["C", 0.1667, 0.8333, 0.4136], ["C", 0.0, 0.0, 0.4136], ["C", 0.1667, 0.3333, 0.4136], ["C", 0.3333, 0.6667, 0.4136], ["C", 0.3333, 0.1667, 0.4136], ["C", 0.5, 0.5, 0.4136], ["C", 0.6667, 0.8333, 0.4136], ["C", 0.5, 1.0, 0.4136], ["C", 0.6667, 0.3333, 0.4136], ["C", 0.8333, 0.6667, 0.4136], ["C", 0.8333, 0.1667, 0.4136], ["Si", 1.0, 0.5, 0.3729], ["Si", 0.1667, 0.8333, 0.3729], ["Si", 0.0, 0.0, 0.3729], ["Si", 0.1667, 0.3333, 0.3729], ["Si", 0.3333, 0.6667, 0.3729], ["Si", 0.3333, 0.1667, 0.3729], ["Si", 0.5, 0.5, 0.3729], ["Si", 0.6667, 0.8333, 0.3729], ["Si", 0.5, 1.0, 0.3729], ["Si", 0.6667, 0.3333, 0.3729], ["Si", 0.8333, 0.6667, 0.3729], ["Si", 0.8333, 0.1667, 0.3729], ["C", 0.1667, 0.6667, 0.3593], ["C", 0.3333, 0.0, 0.3593], ["C", 0.1667, 0.1667, 0.3593], ["C", 0.3333, 0.5, 0.3593], ["C", 0.5, 0.8333, 0.3593], ["C", 0.5, 0.3333, 0.3593], ["C", 0.6667, 0.6667, 0.3593], ["C", 0.8333, 0.0, 0.3593], ["C", 0.6667, 0.1667, 0.3593], ["C", 0.8333, 0.5, 0.3593], ["C", 0.0, 0.8333, 0.3593], ["C", 0.0, 0.3333, 0.3593], ["H", 0.1667, 0.6667, 0.3363], ["H", 0.3333, 0.0, 0.3363], ["H", 0.1667, 0.1667, 0.3363], ["H", 0.3333, 0.5, 0.3363], ["H", 0.5, 0.8333, 0.3363], ["H", 0.5, 0.3333, 0.3363], ["H", 0.6667, 0.6667, 0.3363], ["H", 0.8333, 0.0, 0.3363], ["H", 0.6667, 0.1667, 0.3363], ["H", 0.8333, 0.5, 0.3363], ["H", 0.0, 0.8333, 0.3363], ["H", 0.0, 0.3333, 0.3363], ["Si", 0.9985, 0.4966, 0.0009], ["Si", 0.166, 0.8309, 0.0009], ["Si", 0.9981, 0.0031, 0.9996], ["Si", 0.1661, 0.3347, 0.999], ["Si", 0.3336, 0.6683, 0.9996], ["Si", 0.3294, 0.1608, 0.0008], ["Si", 0.4993, 0.494, 0.9986], ["Si", 0.6641, 0.8308, 0.9997], ["Si", 0.5015, 0.0025, 0.999], ["Si", 0.6686, 0.3368, 0.9999], ["Si", 0.8344, 0.6656, 0.9989], ["Si", 0.8334, 0.1664, 0.0008], ["C", 0.1655, 0.6638, 0.0138], ["C", 0.3333, 0.9971, 0.0139], ["C", 0.166, 0.1678, 0.0135], ["C", 0.3327, 0.5, 0.013], ["C", 0.4994, 0.8344, 0.0131], ["C", 0.4967, 0.3287, 0.0138], ["C", 0.6657, 0.6635, 0.0126], ["C", 0.8296, 0.9974, 0.014], ["C", 0.6663, 0.1671, 0.0137], ["C", 0.8339, 0.501, 0.014], ["C", 0.9986, 0.8332, 0.0133], ["C", 0.9997, 0.3315, 0.0141], ["Si", 0.1668, 0.6663, 0.0541], ["Si", 0.3338, 0.9996, 0.0542], ["Si", 0.1666, 0.1672, 0.054], ["Si", 0.334, 0.5, 0.0537], ["Si", 0.5, 0.8339, 0.0538], ["Si", 0.4998, 0.3327, 0.0542], ["Si", 0.6667, 0.6661, 0.0535], ["Si", 0.8328, 0.9995, 0.0542], ["Si", 0.6665, 0.1671, 0.0541], ["Si", 0.8336, 0.5006, 0.0542], ["Si", 0.9995, 0.8335, 0.0538], ["Si", 0.0004, 0.333, 0.0542], ["C", 0.1667, 0.5, 0.0676], ["C", 0.3333, 0.8333, 0.0676], ["C", 0.1667, 1.0, 0.0676], ["C", 0.3333, 0.3333, 0.0676], ["C", 0.5, 0.6667, 0.0676], ["C", 0.5, 0.1667, 0.0676], ["C", 0.6667, 0.5, 0.0676], ["C", 0.8333, 0.8333, 0.0676], ["C", 0.6667, 1.0, 0.0676], ["C", 0.8333, 0.3333, 0.0676], ["C", 0.0, 0.6667, 0.0676], ["C", 0.0, 0.1667, 0.0676], ["Si", 0.1667, 0.5, 0.1083], ["Si", 0.3333, 0.8333, 0.1083], ["Si", 0.1667, 1.0, 0.1083], ["Si", 0.3333, 0.3333, 0.1083], ["Si", 0.5, 0.6667, 0.1083], ["Si", 0.5, 0.1667, 0.1083], ["Si", 0.6667, 0.5, 0.1083], ["Si", 0.8333, 0.8333, 0.1083], ["Si", 0.6667, 1.0, 0.1083], ["Si", 0.8333, 0.3333, 0.1083], ["Si", 0.0, 0.6667, 0.1083], ["Si", 0.0, 0.1667, 0.1083], ["C", 0.1667, 0.6667, 0.1219], ["C", 0.3333, 0.0, 0.1219], ["C", 0.1667, 0.1667, 0.1219], ["C", 0.3333, 0.5, 0.1219], ["C", 0.5, 0.8333, 0.1219], ["C", 0.5, 0.3333, 0.1219], ["C", 0.6667, 0.6667, 0.1219], ["C", 0.8333, 0.0, 0.1219], ["C", 0.6667, 0.1667, 0.1219], ["C", 0.8333, 0.5, 0.1219], ["C", 0.0, 0.8333, 0.1219], ["C", 0.0, 0.3333, 0.1219], ["Si", 0.1667, 0.6667, 0.1625], ["Si", 0.3333, 0.0, 0.1625], ["Si", 0.1667, 0.1667, 0.1625], ["Si", 0.3333, 0.5, 0.1625], ["Si", 0.5, 0.8333, 0.1625], ["Si", 0.5, 0.3333, 0.1625], ["Si", 0.6667, 0.6667, 0.1625], ["Si", 0.8333, 0.0, 0.1625], ["Si", 0.6667, 0.1667, 0.1625], ["Si", 0.8333, 0.5, 0.1625], ["Si", 0.0, 0.8333, 0.1625], ["Si", 0.0, 0.3333, 0.1625], ["C", 1.0, 0.5, 0.1759], ["C", 0.1667, 0.8333, 0.1759], ["C", 0.0, 0.0, 0.1759], ["C", 0.1667, 0.3333, 0.1759], ["C", 0.3333, 0.6667, 0.1759], ["C", 0.3333, 0.1667, 0.1759], ["C", 0.5, 0.5, 0.1759], ["C", 0.6667, 0.8333, 0.1759], ["C", 0.5, 1.0, 0.1759], ["C", 0.6667, 0.3333, 0.1759], ["C", 0.8333, 0.6667, 0.1759], ["C", 0.8333, 0.1667, 0.1759], ["Si", 1.0, 0.5, 0.2167], ["Si", 0.1667, 0.8333, 0.2167], ["Si", 0.0, 0.0, 0.2167], ["Si", 0.1667, 0.3333, 0.2167], ["Si", 0.3333, 0.6667, 0.2167], ["Si", 0.3333, 0.1667, 0.2167], ["Si", 0.5, 0.5, 0.2167], ["Si", 0.6667, 0.8333, 0.2167], ["Si", 0.5, 1.0, 0.2167], ["Si", 0.6667, 0.3333, 0.2167], ["Si", 0.8333, 0.6667, 0.2167], ["Si", 0.8333, 0.1667, 0.2167], ["C", 0.1667, 0.6667, 0.2302], ["C", 0.3333, 0.0, 0.2302], ["C", 0.1667, 0.1667, 0.2302], ["C", 0.3333, 0.5, 0.2302], ["C", 0.5, 0.8333, 0.2302], ["C", 0.5, 0.3333, 0.2302], ["C", 0.6667, 0.6667, 0.2302], ["C", 0.8333, 0.0, 0.2302], ["C", 0.6667, 0.1667, 0.2302], ["C", 0.8333, 0.5, 0.2302], ["C", 0.0, 0.8333, 0.2302], ["C", 0.0, 0.3333, 0.2302], ["H", 0.1667, 0.6667, 0.2533], ["H", 0.3333, 0.0, 0.2533], ["H", 0.1667, 0.1667, 0.2533], ["H", 0.3333, 0.5, 0.2533], ["H", 0.5, 0.8333, 0.2533], ["H", 0.5, 0.3333, 0.2533], ["H", 0.6667, 0.6667, 0.2533], ["H", 0.8333, 0.0, 0.2533], ["H", 0.6667, 0.1667, 0.2533], ["H", 0.8333, 0.5, 0.2533], ["H", 0.0, 0.8333, 0.2533], ["H", 0.0, 0.3333, 0.2533], ["O", 0.3319, 0.9496, 0.736], ["N", 0.9951, 0.0116, 0.9631], ["O", 0.8321, 0.8081, 0.6739], ["O", 0.1878, 0.8436, 0.6251], ["Zn", 0.4306, 0.6576, 0.7134], ["N", 0.4341, 0.6931, 0.8589], ["Zn", 0.8298, 0.48, 0.6518], ["Tm", 0.8313, 0.9978, 0.6566], ["O", 0.4123, 0.1881, 0.9127], ["O", 0.6209, 0.6819, 0.8997], ["O", 0.1239, 0.9581, 0.9167], ["N", 0.8242, 0.1585, 0.627], ["O", 0.4042, 0.6421, 0.7831], ["O", 0.4333, 0.0272, 0.792], ["Zn", 0.2014, 0.8611, 0.7053], ["O", 0.7057, 0.1078, 0.8564], ["Tm", 0.5452, 0.0043, 0.7134], ["Zn", 0.3865, 0.6681, 0.8217], ["N", 0.3121, 0.6024, 0.6796], ["N", 0.6681, 0.4909, 0.6761], ["O", 0.7669, 0.0173, 0.9087], ["O", 0.9016, 0.38, 0.6834], ["O", 0.5409, 0.574, 0.7304], ["Tm", 0.8864, 0.2213, 0.8862], ["Zn", 0.6874, 0.1854, 0.9447], ["O", 0.3683, 0.8795, 0.6805], ["O", 0.7044, 0.0127, 0.7896], ["Zn", 0.7857, 0.7742, 0.8261], ["Tm", 0.7254, 0.349, 0.7115], ["Zn", 0.3242, 0.4737, 0.652], ["O", 0.122, 0.814, 0.8596], ["N", 0.8491, 0.5726, 0.7408], ["O", 0.1701, 0.0005, 0.6792], ["Tm", 0.0132, 0.8183, 0.6533], ["N", 0.3436, 0.1854, 0.6257], ["O", 0.8462, 0.6637, 0.9632], ["Tm", 0.4794, 0.8088, 0.6534], ["O", 0.6681, 0.3566, 0.7962], ["O", 0.3255, 0.6584, 0.6229], ["Tm", 0.3141, 0.1084, 0.7632], ["Zn", 0.8369, 0.1798, 0.7668], ["O", 0.8252, 0.1592, 0.966], ["N", 0.9878, 0.3554, 0.7846], ["O", 0.5136, 0.287, 0.7351], ["O", 0.5054, 0.0155, 0.9636], ["O", 0.3429, 0.3235, 0.7767], ["Zn", 0.0161, 0.3958, 0.8231], ["Tm", 0.2799, 0.9718, 0.8285], ["O", 0.647, 0.9299, 0.683], ["O", 0.1637, 0.3393, 0.9638], ["O", 0.6568, 0.8245, 0.9646], ["O", 0.4926, 0.8181, 0.7393], ["Zn", 0.0444, 0.6801, 0.8266], ["O", 0.8087, 0.8491, 0.7407], ["Tm", 0.1457, 0.1743, 0.7063], ["Zn", 0.5057, 0.3507, 0.6478], ["Zn", 0.4774, 0.5446, 0.873], ["Zn", 0.3762, 0.2815, 0.856], ["O", 0.2927, 0.5344, 0.9095], ["O", 0.079, 0.1899, 0.8954], ["Zn", 0.1662, 0.6493, 0.6474], ["Zn", 0.0004, 0.8443, 0.9482], ["Zn", 0.6797, 0.6481, 0.6476], ["O", 0.662, 0.3337, 0.6244], ["O", 0.7332, 0.1807, 0.7339], ["Tm", 0.5517, 0.1427, 0.8854], ["Zn", 0.9526, 0.5015, 0.7643], ["Zn", 0.8224, 0.9922, 0.9457], ["O", 0.0005, 0.9908, 0.6253], ["O", 0.2018, 0.1079, 0.8454], ["N", 0.6707, 0.3463, 0.9631], ["N", 0.4886, 0.4766, 0.962], ["O", 0.1649, 0.8286, 0.966], ["N", 0.3369, 0.3258, 0.6757], ["O", 0.1621, 0.6086, 0.7482], ["O", 0.0212, 0.1784, 0.6724], ["O", 0.0703, 0.6909, 0.6826], ["Tm", 0.2194, 0.4314, 0.7679], ["O", 0.3208, 0.1465, 0.9655], ["Tm", 0.7564, 0.6764, 0.7113], ["Zn", 0.4799, 0.3968, 0.7049], ["O", 0.5703, 0.1741, 0.6795], ["Tm", 0.8683, 0.5092, 0.9334], ["Tm", 0.0507, 0.9739, 0.8752], ["O", 0.1149, 0.026, 0.7405], ["Tm", 0.3209, 0.9662, 0.9348], ["N", 0.9952, 0.5017, 0.6283], ["Tm", 0.9633, 0.8179, 0.7633], ["Tm", 0.3211, 0.8019, 0.7704], ["Tm", 0.6331, 0.1539, 0.8133], ["Tm", 0.6413, 0.8099, 0.7695], ["Zn", 0.2174, 0.3814, 0.8798], ["O", 0.4822, 0.1709, 0.8448], ["O", 0.6632, 0.8231, 0.6257], ["Zn", 0.1729, 0.1751, 0.6446], ["O", 0.0804, 0.6166, 0.914], ["O", 0.1555, 0.3605, 0.7262], ["Zn", 0.9837, 0.3242, 0.6473], ["N", 0.737, 0.6775, 0.7925], ["Zn", 0.4998, 0.3215, 0.9443], ["Zn", 0.163, 0.5251, 0.9418], ["Zn", 0.676, 0.1741, 0.6459], ["Tm", 0.2358, 0.6937, 0.8804], ["Tm", 0.5718, 0.4515, 0.7693], ["O", 0.1476, 0.9122, 0.7906], ["O", 0.4969, 0.9928, 0.6252], ["Tm", 0.3644, 0.0433, 0.6558], ["O", 0.2447, 0.7397, 0.8166], ["N", 0.7579, 0.2966, 0.909], ["Tm", 0.4963, 0.6512, 0.9372], ["O", 0.8402, 0.6665, 0.6237], ["O", 0.3348, 0.6699, 0.9645], ["O", 0.168, 0.3421, 0.6245], ["O", 0.8389, 0.89, 0.8564], ["O", 0.4095, 0.9115, 0.8968], ["Tm", 0.1025, 0.5139, 0.7055], ["Zn", 0.8115, 0.5441, 0.8084], ["Tm", 0.6465, 0.8719, 0.8756], ["O", 0.9931, 0.4857, 0.966], ["O", 0.0686, 0.4197, 0.8607], ["O", 0.4999, 0.5132, 0.6246], ["Tm", 0.1725, 0.178, 0.9368]]}, "definitions": "The barrier for holes is the channel's valence edge less the insulator's, and that for electrons is the insulator's conduction edge less the channel's. By our own rule, the glass's valence edge passes over one filled level for every 20 anions, which in oxides usually puts it 0.2 to 0.7 eV under the highest, and with nitrogen can put it further. Its conduction edge passes over up to as many empty levels that are spread over fewer than ten atoms.", "run_times": ["r²SCAN and HSE06 on the channel's crystal in our DFT code (8 atoms): 8 s on 16 vCPUs (Intel Xeon).", "melt, quench and vibrations of the glass with PET-MAD, 6 runs (115 atoms): 1,995 to 2,146 s each on 4 vCPUs (AMD EPYC).", "r²SCAN relaxation of the glass in our DFT code, 6 runs (115 atoms): 164 to 689 s each on 16 vCPUs (AMD EPYC, Intel Xeon).", "levels of the glass in our DFT code, once with HSE06 and twice with dielectric-dependent PBE0, 6 runs (115 atoms): 320 to 669 s each on 16 vCPUs (AMD EPYC, Intel Xeon).", "melt and quench of the insulator on the channel with PET-MAD, 10 runs (290 atoms): 926 to 1,637 s each on 16 vCPUs (AMD EPYC).", "r²SCAN relaxation of the stack in our DFT code, 10 runs (386 atoms): 389 to 880 s each on 16 vCPUs (AMD EPYC, Intel Xeon)."]}